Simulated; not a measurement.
{"formula": "ScNi2Sn", "space_group": "Fm-3m", "property": "core-level shift in X-ray photoemission", "of": {"line": "Sn 3d", "reference": "white tin, in space group 141"}, "method": {"name": "r²SCAN without spin–orbit coupling, with a core electron lifted to the Fermi level on one atom in a supercell of 32 atoms, and the valence electrons relaxed (ΔSCF). Our own script subtracts the reference crystal's result", "program": "VASP 6.6.1", "known_error": "In our tests on 43 lines of metals it missed the measured shifts by 0.3 eV on average, and Pd's and Pt's in intermetallics were about 0.6 too high."}, "notes": ["A positive shift is a higher binding energy than the reference's. The initial-state part is from the level's depth in the ground state, and the screening part is positive where the hole is screened less well than in the reference. Satellites, vibrations and surfaces are left out.", "The level's depth is from the crystal's own cell, and the screening part from two runs of the supercell with the same settings, with the hole and without. There the hole's atom is a species of its own, and the others may have softer PAW files.", "The reference was calculated at its measured structure."], "structure": {"cell": {"a": 6.21}, "sites": [["Sc", "4a", 0, 0, 0], ["Ni", "8c", 0.25, 0.25, 0.25], ["Sn", "4b", 0.5, 0.5, 0.5]], "relaxed_in": "r²SCAN", "starting_structure": "a measured one from the Crystallography Open Database"}, "values": {"binding_energy_from_the_fermi_level_eV": 484.85, "binding_energy_shift_eV": -0.05, "initial_state_part_eV": -0.28, "screening_part_eV": 0.23, "counted_from": "the Fermi level", "reference_counted_from": "the Fermi level"}, "ground_state": {"method": "r²SCAN", "program": "our DFT code", "energy_above_hull_meV_per_atom": 5, "magnetic_order": "none"}, "run_times": {"this_property": ["VASP, r²SCAN ground state with its core levels, 2 runs: 51 s (2 atoms, 4,320 k-points) and 61 s (4 atoms, 15×15×15 k-mesh) on 16 vCPUs (AMD EPYC).", "VASP, r²SCAN ΔSCF core-level binding energy from a ground state and a core-hole run, 2 runs (32 atoms): 2.8 min (3×3×3 k-mesh) and 4.1 min (4×4×4 k-mesh) on 16 vCPUs (AMD EPYC).", "Together these used 2.3 vCPU-hours.", "Its runs, timed or not, include those on its reference."]}}